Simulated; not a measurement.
{"formula": "La2MnN3", "space_group": "Immm", "property": "magnetocrystalline anisotropy and orbital moments", "method": {"name": "r²SCAN with spin–orbit coupling, in the projected form, by second variation", "program": "dft", "known_error": "Our tests hardly cover such a crystal, and so don't give its error. r²SCAN has no unique form for spins that can tilt. On 60 random magnets with small cells, in the DFT code but with older PAW data and coarser k-meshes, the spin–orbit part in its multicollinear form, which we trust less, differed from the projected form's by a median of 21%, and had the other sign for 6. In the projected form, second variation came within 10% of self-consistent runs for 56 of the 58 of those that had both."}, "notes": ["None of the insulators with first-row d³ or high-spin d⁵ ions that we set against measurement had a measured anisotropy over 0.3 meV per magnetic atom. Where the calculated one was larger, PBE and r²SCAN have differed by as much as a factor of two or three.", "The anisotropy is for 0 K, and includes the dipolar energy. We haven't tested the orbital moments against measurements.", "An element's sites are numbered as they come in the structure.", "The remaining notes are on the crystal's structure and ground state.", "r²SCAN can choose the wrong magnetic order, or give one to a crystal that really has none."], "caution": "Some of these results are doubtful; see the notes after them.", "structure": {"cell": {"a": 3.624, "b": 3.911, "c": 12.909}, "sites": [["La", "4i", 0, 0, 0.3507], ["Mn", "2a", 0, 0, 0], ["N", "2d", 0.5, 0, 0.5], ["N", "4i", 0, 0, 0.1571]], "relaxed_in": "r²SCAN", "starting_structure": "a guess, made by putting other elements into another crystal's structure, and relaxing or resizing it with learned potentials"}, "values": {"anisotropy_constant_MJ_per_m3": 1.02, "anisotropy_energy_meV_per_magnetic_atom": 0.58, "easy_axis": "[1 −0.02 0]", "hard_axis": "[0.02 1 0]", "direction_is_clear_of_the_known_error": null, "orbital_moments_μB": {"spins along [1 −0.02 0]": {"Mn": -0.009, "N2": -0.002}, "spins along c": {"Mn": 0.001, "N2": 0.002}}}, "ground_state": {"method": "r²SCAN", "program": "dft", "energy_above_hull_meV_per_atom": 0, "magnetic_order": "antiferromagnetic"}, "notes_on_the_results": {"notes": ["In the calculated order, spins are opposed in all of the Mn–Mn pairs at 3.62 Å and in all at 3.91 Å. The real crystal's pattern can be another.", "These values may be far off, even in sign, since it is an insulator whose Mn has 4 of one spin's d orbitals, and none of the other's, over 80% full.", "Spin–orbit coupling is added to the collinear state by second variation. In r²SCAN the spin moments within atomic spheres are Mn ±2.94 μB. Without spin–orbit coupling, and on a rough k-mesh, the gap is about 0.2 eV.", "The easiest direction comes out as [1 −0.02 0]. Spins along c cost 0.58 meV per magnetic atom more, and along [0.02 1 0], the hardest, 0.76. The barrier between the first two is K = 1.02 MJ/m³, to within about 0.01 from the k-points and their smearing. The order has less symmetry than the crystal, and this is for the domain whose spins are reversed by the shortest step along [1 −1 1] and kept by that along [111].", "In meV per magnetic atom, the energy along c less that along [1 −0.02 0] is made of +0.61 from spin–orbit coupling in second variation and −0.03 from the dipolar fields between the atoms (without a sample's shape). Half the change in each element's spin–orbit energy is La +0.12, Mn +0.48, N +0.00. That splits what two elements cause together equally between them, and would add up to the first part if second order were exact.", "Orbital moments are means over a site's atoms, projected on orthogonalised (Löwdin) atomic orbitals, in second variation, and positive where parallel to the atom's spin.", "The dipolar part is summed over the spin density of the run without spin–orbit coupling. It leaves out each atom's field on itself, taking an atom to be all the points that lie nearest to it. With touching spheres as the atoms, it would be +0.01 meV per magnetic atom, in place of −0.03.", "In its projected form, r²SCAN sees the spin density only along the direction that is being tested, so a tilt of the spins away from that direction has no exchange field.", "The finest k-mesh has 720 points, with a smearing of 0.05 eV. The directions are compared by their free energies at that smearing. The PAW data and the cutoff, of 561 eV, are the defaults of the DFT code.", "The remaining notes are on the crystal's structure and ground state.", "Learned potentials relaxed some other structures of this formula and put them higher, and DFT didn't calculate them, so one may still be lower.", "Calculated moments can open a gap as narrow as this crystal's in one that is really a metal, as r²SCAN's do in TaSe₂, though a real gap may also be wider."]}, "run_times": {"this_property": ["r²SCAN single point (12 atoms, 90 k-points, spin-polarised): 36 s on 4 vCPUs (Intel Xeon).", "NumPy and SciPy, dipolar sum over the spin density: 8 s on 4 vCPUs (Intel Xeon).", "r²SCAN single point with force-theorem magnetic anisotropy, continued from the converged state (12 atoms, 90 k-points, 720-point k-mesh for the non-self-consistent bands, spin-polarised): 8.4 min on 4 vCPUs (Intel Xeon).", "Together these used 36 vCPU-minutes."]}}